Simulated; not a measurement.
{"formula": "CeRu2Si2", "space_group": "I4/mmm", "property": "the thermal expansion, the Grüneisen parameter, and the volume and bulk modulus when warm", "method": {"name": "quasi-harmonic phonons, starting from the crystal as relaxed in r²SCAN", "program": "The DFT code; the learned potential PET-OMat", "settings": {"functional": "PBEsol", "axes": false}, "run_in": "PBEsol", "by_quantity": ["bulk modulus: PBEsol, Reuss's bound at 300 K, on the crystal relaxed again in that", "Grüneisen parameter: PBEsol, quasi-harmonic to first order, at 300 K, on the crystal relaxed again in that", "heat capacity: PBEsol, quasi-harmonic to first order, at constant pressure, with the electrons' part, if any, at 300 K, on the crystal relaxed again in that", "linear thermal expansion: PBEsol, quasi-harmonic to first order, at 300 K, on the crystal relaxed again in that; a mean over directions", "mean linear thermal expansion: PBEsol, quasi-harmonic to first order, on the crystal relaxed again in that; a mean over directions"], "in_general": "Phonons at a few wavevectors are calculated with the crystal pulled and pushed, after relaxing it in the chosen functional. Grüneisen's relation gives the expansion, at the volume of 0 K. Further anharmonicity and magnetic disorder are left out. For 50 simple crystals at 300 K, PBEsol and r²SCAN were typically 5–10% off measurement, and one time in ten a quarter off (Adachi, 2009; Corruccini and Gniewek, 1961; others). The DFT code gives the forces and stresses. Our own scripts take the compliance and the phonons by finite differences, and sum over the modes. Learned potentials, on structures that they relaxed, usually guide the choice of wavevectors and swelling.", "caveats": ["Learned potentials only chose its wavevectors and screened its stability.", "This first-order formula was chosen here over the full quasi-harmonic one because it matched measured expansions better, and this crystal may have been among those compared."]}, "values": {"mean_linear_thermal_expansion_at_300_K_by_PBEsol_in_10⁻⁶/K": 6.8, "mean_linear_thermal_expansion_from_300_to_1000_K_by_PBEsol_in_10⁻⁶/K": 7.7, "mean_Grüneisen_parameter_at_300_K_by_PBEsol": 1.4, "thermal_pressure_coefficient_at_300_K_by_PBEsol_in_MPa/K": 3.18, "Reuss_bulk_modulus_at_300_K_by_PBEsol_in_GPa": "152.7 (and 158.2 at 0 K without vibrations)", "heat_capacity_at_constant_pressure_at_300_K_by_PBEsol_in_J/(K·mol_of_atoms)": 23.1, "volume_at_300_K_with_vibrations_by_PBEsol_in_Å³_per_atom": "16.69 (and 16.56 without them)", "mean_linear_thermal_expansion_at_300_K_in_the_full_quasi-harmonic_approximation_by_PBEsol_in_10⁻⁶/K": 7.1, "share_of_the_positive_part_of_the_expansion_at_300_K_that_modes_with_a_negative_Grüneisen_parameter_cancel_by_PBEsol_in_%": 1}, "structure": {"cell": {"a": 4.201, "c": 9.72}, "sites": [["Ce", "2a", 0, 0, 0], ["Ru", "4d", 0, 0.5, 0.25], ["Si", "4e", 0, 0, 0.3644]], "relaxed_in": "r²SCAN", "starting_structure": "a measured one from the Crystallography Open Database"}, "notes_on_the_results": {"notes": ["Thermal expansion, quasi-harmonic to first order, in the DFT code with PBEsol, after relaxing the crystal again in that method, to 16.56 Å³ per atom. There it has lost its moments, so these are the phonons of another electronic state. The phonons are frozen waves at 3 special wavevectors, in supercells of up to 10 atoms, with the crystal pulled and pushed by up to 0.8%. The wavevectors were chosen by the learned potential PET-OMat, which gives 6.5 × 10⁻⁶/K for the mean coefficient, on a structure that the potential relaxed and DFT didn't. In our tests such a set typically missed a denser one's mean coefficient by 1%, and one time in ten by 4%.", "At 300 K the mean linear coefficient is 6.8 × 10⁻⁶/K. The mean coefficient is 3.8 at 100 K, 6.0 at 200 K, 7.2 at 400 K, 7.5 at 500 K, 7.9 at 700 K, 8.2 at 1000 K and 8.6 at 1300 K, and averages 7.7 from 300 to 1000 K. The modes and the stiffness are kept as at 0 K, so a real crystal's coefficient usually rises further when hot.", "At 300 K the coefficient is the mean Grüneisen parameter, 1.40, times the heat capacity, 2.28 J/(K cm³), over three times the bulk modulus, 155.6 GPa by Reuss's bound, all at the volume that zero-point motion gives at 0 K. The first two multiply to the thermal pressure coefficient, by which the pressure rises at fixed volume: 3.18 MPa/K. The full quasi-harmonic approximation, which lets the crystal soften as it swells and here, as a simplification, takes each frequency as a straight line in the strain, gives 7.1 × 10⁻⁶/K, which is no surer.", "The lowest third of the modes, at 104 cm⁻¹ on average and with 59% of their kinetic energy on Ce, have a Grüneisen parameter of 1.53, and add 2.7 × 10⁻⁶/K to the mean coefficient. For the middle third (211 cm⁻¹, 72% on Ru) those are 1.20 and 2.0, and for the highest (376 cm⁻¹, 87% on Si) 1.40 and 1.9. In our test, a finer set of wavevectors typically moved such a parameter by under 0.1, but by up to 0.4, and a frequency by up to 6%. The electrons add 0.3 × 10⁻⁶/K to the mean coefficient. Modes with a negative Grüneisen parameter cancel under 1% of what the rest adds.", "Zero-point motion changes the static crystal's volume by +0.36%, and warming to 300 K by a further +0.40%, which makes 16.69 Å³ per atom. That takes the bulk modulus from the static crystal's 158.2 GPa to 152.7. The heat capacity at 300 K is 22.9 J/(K·mol of atoms) at constant volume, and 23.1 at constant pressure. Of each, 0.7 is the electrons'.", "The calculated modes' frequencies follow, in cm⁻¹ at the volume of 0 K, with each one's Grüneisen parameter under an even pressure in brackets. At the zone-boundary point q = (0, 0, 1), which stands for 25.0% of the zone: 2 × 93 (2.19), 2 × 94 (1.26), 117 (2.26), 145 (2.74), 174 (1.23), 2 × 184 (0.81), 318 (0.70), 2 × 381 (1.03), 382 (2.56), 2 × 385 (1.26). At q = (1/2, 0, 1/2), which stands for 50.0% of the zone: 92 (0.24), 93 (2.29), 101 (2.00), 108 (2.02), 141 (1.67), 148 (1.03), 165 (1.06), 208 (0.91), 217 (1.44), 327 (1.17), 364 (2.05), 365 (1.11), 379 (1.21), 383 (1.58), 384 (1.07). At q = (1/2, 1/2, 0), which stands for 25.0% of the zone: 92 (1.48), 94 (2.19), 104 (1.84), 108 (0.02), 116 (−0.50), 168 (0.82), 186 (1.04), 190 (1.06), 202 (2.24), 336 (1.32), 364 (1.30), 367 (0.96), 371 (1.09), 372 (2.60), 378 (0.77). Here q is in the reciprocal axes of the conventional cell.", "In DFT the crystal is stable at the wavevectors that were calculated, near the volume that zero-point motion gives it, and hasn't been tested elsewhere. The electrons are smeared by 0.25 eV, which can hide an instability that comes from states near the Fermi level. The crystal is stable throughout the zone in the learned potential PET-OMat, on a structure that the potential relaxed and DFT didn't. Left out are defects, melting and other changes of phase, and any anharmonicity beyond the modes' shift with strain. Ce keeps one valence at every temperature here, though in some real metals that changes, and the volume with it. Where Ce's does, it adds to the expansion."], "on_the_method": {"caveats": ["The wavevectors were chosen by the learned potential PET-OMat, which gives 6.5 × 10⁻⁶/K for the mean coefficient, on a structure that the potential relaxed and DFT didn't. In our tests such a set typically missed a denser one's mean coefficient by 1%, and one time in ten by 4%.", "For the middle third (211 cm⁻¹, 72% on Ru) those are 1.20 and 2.0, and for the highest (376 cm⁻¹, 87% on Si) 1.40 and 1.9. In our test, a finer set of wavevectors typically moved such a parameter by under 0.1, but by up to 0.4, and a frequency by up to 6%."]}}, "run_times": {"this_calculation": ["PBEsol single point, 37 runs: from 4 s (5 atoms, 1,152 k-points) to 48 s (5 atoms, 1,152 k-points, spin-polarised) on 4 vCPUs, summing to 8.8 min.", "PBEsol single point (5 atoms, 1,152 k-points, spin-polarised): 26 s on 16 vCPUs (AMD EPYC).", "PBEsol relaxation, 2 runs (5 atoms, 512 k-points, spin-polarised, 7 steps): 42 to 44 s each on 4 vCPUs (AMD EPYC).", "The learned potential PET-OMat, relaxation, and quasi-harmonic phonons in supercells (5-atom unit cell): 34 s on 4 vCPUs (AMD EPYC).", "Together these used 50 vCPU-minutes."]}}